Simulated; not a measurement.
{"formula": "LaNiCuAs2", "space_group": "I-4m2", "property": "relaxed structure and formation energy", "method": {"name": "r²SCAN", "program": "dft", "known_error": "On compounds other than oxides and halides in our tests, it missed measured formation enthalpies by 0.06 eV per atom and volumes by 1.6% on average. Its competing phases and elements may have used any of our builds. Put on one zero, their energies agreed within 0.13 meV per atom in nine of ten, but about one magnetic run in fifty ended in another state."}, "notes": ["A learned potential took the relaxation's first steps, and DFT finished it. No distortion of lower symmetry was looked for, except any that an order of spins or orbitals brings, so the crystal may be unstable against one.", "The hull is built from a list of measured and predicted phases of these elements, in the same method. Most of those were relaxed by a learned potential and then loosely by DFT, which in a few left the potential's cell as it was.", "In our tests the cohesive energies of 22 transition metals missed by 0.4 eV per atom on average, and a compound carries its elements' errors in proportion.", "The states at the Fermi level are averaged over about 0.1 eV.", "The formation energy is relative to double hcp La, ferromagnetic fcc Ni, fcc Cu and black As (not its usual form).", "Our list of phases has no other structure of this formula, so none was compared."], "values": {"formation_energy_eV_per_atom": -0.811, "energy_above_hull_meV_per_atom": 56, "cohesive_energy_eV_per_atom": 4.45, "band_gap_eV": 0.0, "states_at_fermi_level_per_eV_per_atom": 0.5, "unenhanced_sommerfeld_coefficient_mJ_per_K2_per_mol_of_atoms": 1.18, "density_g_per_cm3": 7.55, "volume_Å3_per_atom": 18.07, "magnetic_order": "none", "dimensions_of_bonding": 3, "is_polar": false, "nearest_neighbours_Å": {"Cu–As": 2.39, "Ni–As": 2.39, "La–As": 3.23}, "neighbours": {"La": "8 As at 3.23 Å, 4 Ni at 3.42 Å and 4 Cu at 3.42 Å [distorted LaAs₈ cube; 2 more As at 4.02 Å]", "Ni": "4 As at 2.39 Å, 4 Cu at 2.87 Å and 4 La at 3.42 Å [NiAs₄ tetrahedron, angles 106 to 116°]", "Cu": "4 As at 2.39 Å, 4 Ni at 2.87 Å and 4 La at 3.42 Å [CuAs₄ tetrahedron, angles 106 to 116°]", "As": "2 Ni at 2.39 Å, 2 Cu at 2.39 Å and 4 La at 3.23 Å"}, "lowest_mixture_of_other_formulas": [{"formula": "La2Ni3CuAs4", "space_group": "P-4m2", "share_of_atoms": 0.667, "formation_energy_eV_per_atom": -0.899, "structure_is_from": "Alexandria"}, {"formula": "LaCu2As2", "space_group": "Pnma", "share_of_atoms": 0.333, "formation_energy_eV_per_atom": -0.802, "structure_is_by_analogy": true}], "energy_above_that_mixture_meV_per_atom": 56}, "structure": {"cell": {"a": 4.052, "c": 11.005}, "sites": [["La", "2a", 0, 0, 0], ["Ni", "2c", 0, 0.5, 0.25], ["Cu", "2d", 0, 0.5, 0.75], ["As", "4e", 0, 0, 0.3653]], "relaxed_in": "r²SCAN", "before_relaxation": {"source": "a calculated one from the Alexandria database", "space_group": "I-4m2", "cell": {"a": 4.083, "c": 10.957}, "sites": [["La", "2a", 0, 0, 0], ["Ni", "2c", 0, 0.5, 0.25], ["Cu", "2d", 0, 0.5, 0.75], ["As", "4e", 0, 0, 0.3682]]}}, "notes_on_the_results": {"notes": ["Through its 8 As, La shares faces with 4 La, edges with 4 La, 4 Ni and 4 Cu, and corners with 8 Ni and 8 Cu. Through its 4 As, Ni shares edges with 4 La and 4 Cu, and corners with 8 La and 4 Ni (Ni–As–Ni 116°). Through its 4 As, Cu shares edges with 4 La and 4 Ni, and corners with 8 La and 4 Cu (Cu–As–Cu 116°).", "No lower state came from starting with parallel or opposed spins."]}, "run_times": {"relaxation_and_ground_state": ["The learned potential PET-OMat, first guess at the structure, which DFT may not use (5 atoms): 11 s on 4 vCPUs (AMD EPYC).", "r²SCAN single point, 10 runs: from 6 s (5 atoms, 392 k-points, light settings) to 31 s (10 atoms, 200 k-points, spin-polarised, light settings) on 4 vCPUs (AMD EPYC), summing to 2.3 min.", "r²SCAN single point (10 atoms, 288 k-points, spin-polarised, light settings): 22 s on 16 vCPUs (AMD EPYC).", "r²SCAN relaxation, 2 runs (5 atoms, 5 steps): 18 s (512 k-points) and 26 s (972 k-points) on 4 vCPUs (AMD EPYC).", "r²SCAN single point with band energies (5 atoms, 512 k-points, bands at 210 k-points): 19 s on 4 vCPUs (AMD EPYC).", "Together these used 20 vCPU-minutes."]}}